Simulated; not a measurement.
{"formula": "KSrBe2(BO3)2F", "space_group": "P6_3/m", "property": "spin–orbit splittings at the band edges", "method": {"name": "r²SCAN with spin–orbit coupling", "program": "dft", "known_error": "In our tests on 11 semiconductors with no atom heavier than tellurium, r²SCAN's split-off energies were typically 5% under the measured ones (in Carrier and Wei, arXiv:cond-mat/0403409), while its gaps are usually too narrow, and its spin splittings have had only one test against measurement (Sakano et al., arXiv:1205.3005)."}, "notes": ["The bands, and so the gap, were made self-consistent with spin–orbit coupling, with no atom moved.", "The crystal has an inversion, which with time reversal keeps every level twofold, so no band's spins are split.", "The remaining notes are on the crystal's structure and ground state.", "The gap in r²SCAN is typically 20 to 30% too narrow, by our tests."], "structure": {"cell": {"a": 4.773, "c": 15.068}, "sites": [["K", "2a", 0, 0, 0.25], ["Sr", "2b", 0, 0, 0], ["Be", "4f", "1/3", "2/3", 0.1385], ["B", "4f", "1/3", "2/3", 0.6121], ["O", "12i", 0.0214, 0.411, 0.6103], ["F", "2c", "1/3", "2/3", 0.25]], "relaxed_in": "r²SCAN", "starting_structure": "a measured one from the Crystallography Open Database"}, "values": {"r²SCAN_gap_without_the_coupling_eV": 5.52, "r²SCAN_gap_with_the_coupling_eV": 5.52, "valence_top_at": "M", "conduction_bottom_at": "Γ", "valence_spin_splitting_meV": 0, "valence_spin_splitting_coefficient_α_eV_Å": 0, "conduction_spin_splitting_meV": 0, "conduction_spin_splitting_coefficient_α_eV_Å": 0}, "ground_state": {"method": "r²SCAN", "program": "dft", "energy_above_hull_meV_per_atom": 4, "magnetic_order": "none"}, "notes_on_the_results": {"notes": ["Without the coupling, neither edge is a threefold level that lies clear of the other bands, so no split-off energy is given."]}, "run_times": {"this_property": ["r²SCAN+SOC single point with band energies (26 atoms, 50 k-points, with a search for the band edges over many further k-points): 16 s on 16 vCPUs (AMD EPYC)."]}}